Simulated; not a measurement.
{"formula": "MnBr2", "space_group": "R-3m", "property": "band gap and magnetic moments under pressure", "method": {"name": "r²SCAN+U+rVV10 (U = 1.7 eV on Mn), from cells of slightly less and more volume with the shape and atoms relaxed, at 0 K", "program": "dft", "known_error": "In our tests of r²SCAN on nine mostly stiff crystals without moments, the gap's dE/d ln V was on average 1.0 eV from the measured one and its dE/dP 7 meV per GPa, though a soft crystal's error per GPa can be many times that, and those tests say nothing of a magnet's slopes."}, "notes": ["Its molecules, chains or layers are only weakly bound to one another, so the modulus, and any slope per GPa, is rough.", "The remaining notes are on the crystal's structure and ground state.", "In our tests on five chlorides and bromides, the gap in r²SCAN with a U was up to 1.5 eV too narrow.", "r²SCAN+U+rVV10 can choose the wrong magnetic order, or give one to a crystal that really has none."], "structure": {"cell": {"a": 3.862, "c": 18.772}, "sites": [["Mn", "3a", 0, 0, 0], ["Br", "6c", 0, 0, 0.2525]], "relaxed_in": "r²SCAN+U+rVV10 (U = 1.7 eV on Mn)", "starting_structure": "a calculated one from the Materials Project"}, "values": {"gap_slope_with_pressure_meV_per_GPa": -77.9, "gap_slope_with_log_volume_eV": 1.55, "least_direct_gap_slope_with_log_volume_eV": 1.3, "log_moment_slope_with_log_volume": 0.02, "hydrostatic_bulk_modulus_GPa": 19.9}, "measured": ["Measured on MnBr2 (P-3m1): bulk modulus 18.7 GPa."], "ground_state": {"method": "r²SCAN+U+rVV10", "program": "dft", "energy_above_hull_meV_per_atom": 0, "band_gap_eV": 3.51, "magnetic_order": "antiferromagnetic"}, "notes_on_the_results": {"notes": ["With 2% less and more volume (steps of 0.02 in ln V), and the shape and atoms relaxed, in the same magnetic order, the pressure changes by +0.44 and −0.36 GPa, which is a bulk modulus of 19.9 GPa. Each 1% of volume changes a by 0.17% and c by 0.66%.", "The r²SCAN+U+rVV10 gap changes by −31 meV when squeezed and by +30 meV when stretched, so dE/d ln V is 1.55 eV and dE/dP is −77.9 meV per GPa.", "The least direct gap changes by −27 meV when squeezed and by +25 meV when stretched, so its dE/d ln V is 1.30 eV and its dE/dP is −65.4 meV per GPa.", "The integral of the spin density's size, which is 1.66 μB per atom, changes by −0.03% when squeezed and by +0.03% when stretched, so d ln m/d ln V is 0.02."]}, "run_times": {"this_property": ["r²SCAN+U+rVV10 relaxation in a fixed cell, 5 runs (6 atoms, 256 k-points, spin-polarised): from 5 s (1 step) to 10 s (3 steps) on 16 vCPUs (AMD EPYC), summing to 39 s.", "r²SCAN+U+rVV10 single point with band energies, 3 runs (6 atoms, 256 k-points, bands at 20 k-points, spin-polarised): 9 to 11 s each on 4 vCPUs (AMD EPYC), summing to 30 s.", "Together these used 12 vCPU-minutes."]}}